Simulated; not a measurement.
{"material": "4 layers of H-MoTe₂, stacked as AbA BaB AbA BaB", "series": ["4 layers of H-MoTe₂: the stacking changes"], "method": "Plane-wave PAW DFT in VASP, with static nuclei and a dipole correction, for a free-standing stack. It's relaxed in r²SCAN+rVV10 at 380 eV and 12×12 k-points, and again in each of rev-vdW-DF2, optB86b-vdW and LDA, on that method's own lattice. The lattice is the lone layer's. HSE06-D3(BJ) gives single points on the r²SCAN+rVV10 structures, at 350 eV and 6×6 k-points. Levels are generalised Kohn–Sham ones, on the mesh and the lines of symmetry, or for HSE06 on its mesh and at the main method's edges and valleys. Spin–orbit coupling is left out unless it's named, and starts with spin were tried in r²SCAN+rVV10. Each layer's type of structure is assumed, and it may never have been made in that form. The stacking is chosen, and keeps its threefold symmetry. It needn't be the lowest. The FFT grids are set by hand, so that compared runs share them, and VASP warns wherever one is under its accurate size.", "definitions": "A stacking's letters are its planes' sites from the bottom, with capitals for the anions and a space between layers. Two layers are parallel if the sites run the same way from the first plane of each to its second. The binding energy is against the layers alone on the same lattice, per area of one interface, and a spacing is between the facing planes of atoms. The potential's step is the electrostatic potential in the vacuum above less that below, and so is positive where the dipole points up. An electron's vacuum level is that much higher below than above. The polarisation is the dipole per area, which is ε₀ times the step. The moved electrons are those that cross the middle of a gap as the layers are put together.", "known_errors": ["Against measurements, r²SCAN+rVV10's mean absolute error, as a share of their mean, is 16% for the steps of BN's and four dichalcogenides' parallel stacks of 2 to 6 layers (chiefly Wang et al., arXiv:2108.07659, and Cao et al., arXiv:2407.20303; 14 values, mostly too low; 18% in changes between like cases, with 13 of 16 the right way; mark met); 0.3% for hexagonal layers' lattice constants, against their bulk crystals' (11 values, mostly too high; 2.2% in changes between like cases, with 53 of 53 the right way; mark met); 1.6% for the distances between layers' middles, against their bulk crystals' (13 values, mostly too high; 3.4% in changes between like cases, with 67 of 67 the right way; mark met). The marks are our own, and were set beforehand.", "r²SCAN+rVV10's steps are 10% off measured ones in bilayers and 20% in thicker stacks, for BN and dichalcogenides. It puts MoS₂'s above those of WS₂, MoSe₂ and WSe₂, where the one study of all four puts it lowest.", "The LDA has no long-range dispersion. Its binding energies in an early sample of bilayers differ from r²SCAN+rVV10's by 34% (144 cases, mostly below, and 50% at worst).", "Band edges and gaps weren't checked against measurements. These methods' gaps, HSE06's included, are usually under a free layer's quasiparticle gap."], "layers": [{"layer": "H-MoTe₂", "structure": "trigonal prismatic (H)", "r²SCAN+rVV10": {"own_lattice_constant_A": 3.536, "strain_percent": 0.0, "size_of_its_own_step_V": 0.0}}], "each_layer_against_the_one_below": ["antiparallel", "antiparallel", "antiparallel"], "lattice_constant_A": {"r²SCAN+rVV10": 3.536, "LDA": 3.465}, "spacings_from_the_bottom_A": {"r²SCAN+rVV10": [3.529, 3.526, 3.529], "LDA": [3.285, 3.297, 3.285]}, "potential's_step_mV": {"r²SCAN+rVV10": 0.0, "LDA": 0.0, "HSE06-D3(BJ)": 0.0}, "methods_agree_on_its_sign": "too small to tell", "polarisation_pC_per_m": {"r²SCAN+rVV10": 0.0, "LDA": 0.0, "HSE06-D3(BJ)": 0.0}, "rise_of_the_mean_potential_at_the_atoms_from_each_layer_to_the_next_mV": {"r²SCAN+rVV10": [6.6, 0.0, -6.6], "LDA": [13.1, 0.0, -13.1], "HSE06": [8.3, 0.0, -8.3]}, "electrons_moved_up_across_each_gap_1e12_per_cm2": {"r²SCAN+rVV10": [-0.12, 0.0, 0.12]}, "gap_eV": {"r²SCAN+rVV10": 0.981, "LDA": 0.732, "HSE06": 1.308}, "valence_and_conduction_edges_against_the_vacuum_above_eV": {"r²SCAN+rVV10": [-4.985, -4.004], "LDA": [-4.976, -4.244], "HSE06": [-5.136, -3.828]}, "their_places": {"r²SCAN+rVV10": ["Γ, with 10%, 40%, 40% and 10% on the layers from the bottom", "0.60 of the way from Γ to K, with 14%, 36%, 36% and 14% on the layers from the bottom"], "HSE06": ["Γ, with 10%, 40%, 40% and 10% on the layers from the bottom", "0.60 of the way from Γ to K, with 14%, 36%, 36% and 14% on the layers from the bottom"]}, "r²SCAN+rVV10_structure": {"cell_A": [[3.0624, -1.7681, 0.0], [3.0624, 1.7681, 0.0], [0.0, 0.0, 38.0]], "fractional_positions": {"Te": "0.0000 0.0000 0.1713; 0.0000 0.0000 0.2660; 0.3333 0.3333 0.3589; 0.3333 0.3333 0.4536; 0.0000 0.0000 0.5464; 0.0000 0.0000 0.6411; 0.3333 0.3333 0.7340; 0.3333 0.3333 0.8287", "Mo": "0.3333 0.3333 0.2186; 0.0000 0.0000 0.4062; 0.3333 0.3333 0.5938; 0.0000 0.0000 0.7814"}}, "run_times": ["r²SCAN+rVV10 relaxation in VASP, 3 runs (3 atoms): 44 to 109 s each on 8 vCPUs (AMD EPYC, Intel Xeon).", "r²SCAN+rVV10 relaxation in VASP (12 atoms): 1,168 s on 16 vCPUs (AMD EPYC).", "r²SCAN+rVV10 single point and bands in VASP (12 atoms): 203 s on 32 vCPUs (Intel Xeon).", "rev-vdW-DF2 relaxation in VASP, 3 runs (3 to 12 atoms): 63 to 511 s each on 8 vCPUs (AMD EPYC).", "rev-vdW-DF2 single point and bands in VASP (12 atoms): 177 s on 16 vCPUs (AMD EPYC).", "rev-vdW-DF2 single point and bands with spin–orbit coupling in VASP (12 atoms): 773 s on 32 vCPUs (AMD EPYC).", "optB86b-vdW relaxation in VASP, 3 runs (3 to 12 atoms): 58 to 511 s each on 8 vCPUs (AMD EPYC).", "optB86b-vdW single point and bands in VASP (12 atoms): 242 s on 16 vCPUs (AMD EPYC).", "LDA relaxation in VASP, 3 runs (3 to 12 atoms): 35 to 500 s each on 8 vCPUs (AMD EPYC).", "LDA single point and bands in VASP (12 atoms): 113 s on 16 vCPUs (AMD EPYC).", "r²SCAN+rVV10 single points with spin in VASP (12 atoms): 803 s on 16 vCPUs (AMD EPYC).", "r²SCAN+rVV10 single points of the layers, together and alone, in VASP (12 atoms): 278 s on 16 vCPUs (AMD EPYC).", "HSE06-D3(BJ) single point in VASP (12 atoms): 1,091 s on 32 vCPUs (AMD EPYC)."]}